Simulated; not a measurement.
{"formula": "LaFe2GeP", "space_group": "I4mm", "property": "plasma frequency and Fermi velocity", "method": {"name": "r²SCAN", "program": "The DFT code and BoltzTraP2 26.3.1", "known_error": "In our tests on 28 metals, its plasma frequencies missed the measured ones by 13% in the median and were mostly too high, most of all in the magnets Fe and FeSn, at 1.7 and 2.6 times the measured."}, "notes": ["BoltzTraP2 interpolated the bands from 552 irreducible k-points. The sums over the Fermi surface are at 300 K, without spin–orbit coupling, averaged over magnetic domains. The plasma frequency is Drude's, unscreened. All electrons are taken to have one mean free path λ, which isn't calculated. Correlations that make electrons heavier are left out.", "These are the figures of the magnetic order that is given, and can change much with that order.", "The remaining notes are on the crystal's structure and ground state.", "r²SCAN puts the magnetic metals Cr, Fe and Co too low in energy beside many of their compounds, so one that has been made can seem unstable, most of all where that element is among its competing phases.", "r²SCAN can give a metal moments that are too large, or that the real one lacks, and can choose the wrong order."], "caution": "The crystal's structure or ground state is in some doubt; see the notes after the results.", "values": {"plasma_frequency_eV": 2.04, "rms_fermi_velocity_1e5_m_per_s": 3.0, "resistivity_times_mean_free_path_1e-16_ohm_m2": 38.4, "lowest_plasma_frequency_eV": 1.76, "highest_plasma_frequency_eV": 2.51, "resistivity_times_mean_free_path_along_best_axis_1e-16_ohm_m2": 28.5, "resistivity_times_mean_free_path_along_worst_axis_1e-16_ohm_m2": 46.4}, "structure": {"cell": {"a": 4.027, "c": 10.695}, "sites": [["La", "2a", 0, 0, 0], ["Fe", "4b", 0, 0.5, 0.2374], ["Ge", "2a", 0, 0, 0.3619], ["P", "2a", 0, 0, 0.6341]], "relaxed_in": "r²SCAN", "starting_structure": "a calculated one, made by putting other elements into a structure from the Materials Project or the Crystallography Open Database and relaxing it with the learned potential PET-OMat"}, "ground_state": {"method": "r²SCAN", "program": "dft", "energy_above_hull_meV_per_atom": 110, "magnetic_order": "antiferromagnetic"}, "notes_on_the_results": {"notes": ["The plasma frequency is 1.76 eV in the ab plane and 2.51 along c, with a root mean square of 2.04. On their own k-mesh, these sums have 0.31 states per eV and atom at the Fermi level.", "The resistivity times λ is 46.4 × 10⁻¹⁶ Ω m² in the ab plane and 28.5 along c, with a harmonic mean of 38.4.", "The remaining notes are on the crystal's structure and ground state.", "In its magnetic order, a distortion strains the crystal by up to 1.4%, which is averaged out in the structure that is given."]}, "run_times": {"this_property": ["r²SCAN single point with band energies, 5 runs (10 atoms, 560 k-points, spin-polarised): from 28 s (bands at 84 k-points) to 56 s (bands at 320 k-points) on 16 vCPUs (AMD EPYC), summing to 3.8 min.", "BoltzTraP2, band interpolation and Boltzmann transport, 3 runs (10 atoms, 8 bands): from 3 s (84 irreducible k-points) to 7 s (552 irreducible k-points) on 4 vCPUs (Intel Xeon), summing to 14 s.", "Together these used 62 vCPU-minutes."]}}